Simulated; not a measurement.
{"formula": "Hf6MoAl", "space_group": "I4/mmm", "property": "optical response and colour of a metal", "method": {"name": "r²SCAN", "program": "dft", "known_error": "In our tests on 21 metals, its reflectance near 633 nm missed the measured one by 4 percentage points in the median, but by 19 to 28 in copper, TiN and AuAl₂, and in an earlier test by 38 in VN."}, "notes": ["The spectrum is that of independent particles, without local fields or spin–orbit coupling. The free electrons' damping isn't calculated, but taken as 0.1 eV. The transitions between bands are smeared by 0.1 eV, and their lifetimes, which would smooth peaks and dips, are left out.", "A reflectance is a flat surface's at normal incidence, and the colour is that of its mirror reflection in daylight. They and ε are means over polarisations. The film is free-standing and has that mean ε, and the sunlight is AM1.5G. The sphere is far smaller than the wavelength, and a value for a range is a mean over photon energy.", "The lowest plasmon is taken as the first energy at which ε₁ rises through zero with an ε₂ under 2, or under 5 if that zero is sharp. The strongest peak of energy loss can lie far higher. Over 8 eV ε₁ often grazes zero, so the plasmon can be many eV wide, and another zero could have counted. Its energy hasn't been tested against measurement."], "structure": {"cell": {"a": 4.57, "c": 15.609}, "sites": [["Hf", "4e", 0, 0, 0.2495], ["Hf", "8g", 0, 0.5, 0.1128], ["Mo", "2a", 0, 0, 0], ["Al", "2b", 0, 0, 0.5]], "relaxed_in": "r²SCAN", "starting_structure": "a calculated one from the Alexandria database"}, "values": {"unscreened_plasma_energy_of_free_electrons_eV": 2.88, "least_unscreened_plasma_energy_over_polarisations_eV": 2.47, "polarisation_of_plasmon_and_onset": "across c", "lowest_plasmon_eV": 17.28, "interband_onset_eV": null, "reflectance_percent": {"450 nm": 53, "550 nm": 54, "633 nm": 57, "650 nm": 57}, "permittivity_at_633_nm": {"ε1": -0.39, "ε2": 24}, "interband_ε2": {"0.5 eV": 93, "0.75 eV": 58, "1 eV": 41, "1.25 eV": 35, "1.5 eV": 27, "2 eV": 23, "3 eV": 16, "5 eV": 7.8}, "plasmonic_quality_−ε1/ε2_at_633_nm": 0.02, "colour_CIELAB": {"L*": 79, "a*": 2, "b*": 2, "C*": 3}, "sunlight_absorbed_by_an_opaque_piece_percent": 41, "daylight_through_a_10_nm_film_percent": 21, "width_of_hyperbolic_range_eV": 0.0, "absorption_of_a_small_sphere_in_water_um2_per_um3": {"400 to 700 nm": 14, "700 to 1350 nm": 4.4}, "mean_interband_ε2_from_800_to_2500_nm": 47}, "ground_state": {"method": "r²SCAN", "program": "dft", "energy_above_hull_meV_per_atom": 47, "magnetic_order": "none"}, "notes_on_the_results": {"notes": ["The free electrons' plasma energy is 2.88 eV (3.1 across c and 2.5 along c). The plasmon is given for light polarised across c, where the crystal conducts best. That polarisation's ε₁ first rises through zero at 1.19 eV, but with an ε₂ of 28 that is too damped to count as a plasmon. The lowest zero that is sharp, or has little loss, is the plasmon at 17.28 eV.", "For light polarised across c, the ε₂ of the transitions between bands is already over 1 at 0.3 eV, the lowest energy that is looked at, so no onset is given. A clear window, in which it stays under 1 just above the plasmon, is looked for only where the plasmon lies under 5 eV.", "At 633 nm, by axis, ε is 1.0 + 27i across c and −3.2 + 17i along c. Depending on the polarisation, it reflects 58% across c and 55% along c, a contrast of 3 points.", "The absorption of a small sphere of it in water has no strong, clear peak between 0.5 and 5 eV, but rises to 67 μm² per μm³ by 5 eV. The sphere's plasmon needs ε₁ near −3.5 and a small ε₂.", "From 1.20 eV to 2.08 eV, ε₁ is negative for one polarisation and positive for another, and that is the widest of several such stretches. But to count as hyperbolic it has to be larger in size than ε₂ in both, and no such range is 0.05 eV wide. Within that stretch it comes nearest at 1.60 eV, where ε is 7.9 + 27i across c and −13 + 23i along c."]}, "run_times": {"this_property": ["r²SCAN single point with independent-particle optics (8 atoms, 400 k-points, 200-point k-mesh for the optics, 171 bands, k·p interpolation between the k-points): 91 s on 4 vCPUs (AMD EPYC)."]}}